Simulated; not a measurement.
{"material": "amorphous Si₉₁B₉ oxide", "family": "silicate glasses and oxynitrides", "design": {"base": "Si", "second": "B", "second_percent": 9, "third": null, "third_percent": 0, "fourth": null, "fourth_percent": 0, "nitrogen": 0}, "nominal_atomic_percent": {"B": 3.05, "O": 66.16, "Si": 30.8}, "method": "One cell of this glass, which learned potentials quenched from the melt and DFT then relaxed. One cell's values scatter about the glass's. Springs kept the hot anions from pairing. So fast a quench leaves more disorder than a real glass has, and the composition may really crystallise or unmix. VASP then calculated the cells in r²SCAN+rVV10 at one k-point, without spin. A cell counts as relaxed if no force is over 0.15 eV/Å. A learned potential proposes how the ions follow a strain or a field, and directions in which it slides are pinned. That can leave one cell's modulus a fifth too high. The moduli are Voigt's averages, an upper bound. Neighbours are counted within 1.32 times the cation's usual distance to its three nearest anions, and their means are over the cations. The mean bond length averages each kind of bond's median. The formation energy is from the elements' crystals and molecules, whose runs had their own cutoff and k-meshes, with no correction. The electrons' responses are plain r²SCAN's. The spectrum is of independent electrons on a finer mesh, with the empty bands raised by HSE06's shift. Tauc's line is fitted where α is 30,000 to 200,000 per cm, and no gap is given where it ends well below the cells' lowest transitions. The index is at 633 nm, from ε∞ in a finite field, with that spectrum's dispersion.", "check_against_measurements": {"summary": "Against measurements on dense films and bulk glasses of oxides and oxynitrides, this method's mean error, and its root-mean-square error in a change, were: density 1% low and 5% (45 cases); Young's modulus 18% low and 21% (29 cases); index 1% high and 3% (34 cases); dielectric constant κ 3% low and 37% (76 cases); Tauc gap 13% low and 23% (31 cases, and 1 with no value). Over amorphous materials of all sorts, they were 1% high and 2% for 50 bond lengths, and 1% high and 13% for 53 coordination numbers. No formation energy or thermal conductivity was compared.", "properties": {"density": {"bar": "met", "least_change_taken_as_resolved": "12%"}, "Young's modulus": {"bar": "missed, with an error in a change of 21% (23% among films), against a bar of 11% and 64% for predicting no change", "least_change_taken_as_resolved": "26%"}, "refractive index": {"bar": "missed, with an error in a change of 4.1% among films, against a bar of 3.5% and 19% for predicting no change", "least_change_taken_as_resolved": "7%"}, "dielectric constant κ": {"bar": "missed, with an error in a change of 37% (45% among films), against a bar of 15% and 90% for predicting no change", "least_change_taken_as_resolved": "57%"}, "Tauc gap": {"bar": "missed, with an error in a change of 23%, against a bar of 9% and 39% for predicting no change", "least_change_taken_as_resolved": "26%"}, "mean bond length": {"bar": "missed, with an error in a change of 2.7% among films, against a bar of 2% and 22% for predicting no change", "least_change_taken_as_resolved": "4%"}, "mean coordination number": {"bar": "missed, with an error in a change of 13% (15% among films), against a bar of 10% and 69% for predicting no change", "least_change_taken_as_resolved": "17%"}}}, "atoms_in_the_cell": {"B": 2, "O": 65, "Si": 31}, "density_g_per_cm3": 2.228, "youngs_modulus_gpa": 62.253, "mean_coordination": 3.939, "mean_bond_length_angstrom": 1.609, "formation_energy_ev_per_atom": -2.959, "bulk_modulus_gpa": 40.354, "shear_modulus_gpa": 25.044, "failures": [], "structure_from_the_learned_potential": {"cubic_cell_side_angstrom": 11.307, "positions_angstrom": {"B": [[6.671, 9.808, 6.728], [6.732, 3.423, 1.131]], "O": [[6.283, 3.904, 8.59], [9.619, 5.014, 1.634], [5.879, 2.42, 6.534], [9.432, 6.569, 10.813], [4.693, 0.751, 4.965], [3.85, 7.589, 10.861], [7.576, 2.404, 1.394], [8.894, 5.459, 8.529], [10.756, 9.776, 0.199], [2.649, 9.634, 9.717], [1.152, 3.237, 5.807], [9.669, 10.67, 4.546], [6.09, 11.051, 6.943], [8.097, 7.313, 1.491], [4.798, 11.106, 9.348], [10.775, 8.209, 4.783], [6.445, 9.271, 1.293], [8.178, 0.049, 1.87], [11.134, 10.076, 6.652], [2.552, 0.504, 8.322], [3.275, 4.896, 2.007], [0.604, 5.745, 4.79], [1.646, 5.093, 7.443], [2.35, 7.222, 8.779], [9.149, 0.544, 10.933], [10.069, 2.329, 1.283], [4.91, 2.365, 10.266], [6.129, 0.375, 0.279], [11.269, 0.791, 8.416], [3.552, 0.41, 0.243], [6.798, 3.96, 11.174], [9.204, 0.48, 6.929], [9.629, 6.05, 6.002], [3.599, 9.586, 7.28], [10.091, 4.054, 10.54], [0.73, 4.216, 0.973], [5.748, 11.071, 2.901], [5.096, 5.731, 3.833], [1.437, 3.681, 3.366], [3.076, 4.872, 5.087], [2.661, 2.537, 1.27], [1.298, 1.301, 10.61], [5.816, 3.857, 2.067], [4.042, 7.191, 5.923], [4.75, 5.184, 10.26], [9.793, 10.118, 9.002], [8.287, 9.251, 10.857], [10.502, 3.892, 7.326], [1.337, 9.13, 2.009], [4.701, 9.442, 4.832], [0.072, 5.986, 9.255], [1.281, 0.382, 1.772], [5.282, 6.326, 1.325], [7.417, 0.844, 5.029], [10.724, 7.46, 1.602], [5.418, 5.006, 6.348], [7.912, 4.113, 6.525], [1.227, 7.882, 11.05], [0.885, 10.429, 4.219], [5.987, 8.658, 6.985], [1.413, 2.847, 8.506], [6.445, 7.375, 10.662], [3.202, 10.708, 3.137], [0.427, 7.309, 6.968], [7.871, 9.729, 6.106]], "Si": [[11.006, 6.826, 5.6], [1.34, 1.325, 8.999], [4.414, 5.723, 5.309], [10.457, 3.849, 0.814], [10.351, 10.985, 7.757], [7.33, 8.261, 0.396], [9.499, 10.276, 10.593], [8.541, 11.136, 5.596], [4.863, 0.765, 10.662], [9.939, 5.479, 9.756], [2.522, 8.085, 10.128], [6.013, 0.983, 5.871], [3.459, 10.506, 8.619], [0.81, 3.711, 7.308], [2.172, 1.139, 0.651], [8.765, 1.344, 1.019], [9.23, 4.874, 7.052], [6.374, 3.882, 6.987], [1.653, 10.493, 2.803], [4.567, 10.794, 3.949], [5.639, 3.824, 10.05], [2.027, 3.869, 1.888], [9.472, 6.557, 1.127], [10.961, 9.806, 5.052], [5.08, 6.581, 11.054], [0.327, 8.584, 0.876], [6.635, 10.846, 1.592], [1.568, 4.427, 4.778], [4.856, 5.163, 2.336], [4.522, 8.697, 6.269], [1.123, 6.441, 8.132]]}}, "structure_relaxed_by_dft": {"cubic_cell_side_angstrom": 11.293, "positions_angstrom": {"B": [[6.66, 9.787, 6.718], [6.728, 3.419, 1.143]], "O": [[6.271, 3.906, 8.587], [9.607, 5.0, 1.634], [5.864, 2.416, 6.541], [9.445, 6.568, 10.806], [4.671, 0.757, 4.96], [3.848, 7.592, 10.855], [7.581, 2.404, 1.398], [8.885, 5.47, 8.516], [10.754, 9.764, 0.204], [2.627, 9.629, 9.712], [1.145, 3.222, 5.792], [9.652, 10.666, 4.528], [6.075, 11.033, 6.931], [8.079, 7.291, 1.489], [4.8, 11.076, 9.348], [10.76, 8.201, 4.762], [6.434, 9.257, 1.291], [8.178, 0.047, 1.881], [11.109, 10.061, 6.637], [2.564, 0.519, 8.318], [3.278, 4.9, 1.993], [0.603, 5.739, 4.778], [1.656, 5.089, 7.413], [2.358, 7.214, 8.767], [9.14, 0.539, 10.923], [10.073, 2.323, 1.286], [4.902, 2.356, 10.259], [6.134, 0.379, 0.289], [11.264, 0.791, 8.387], [3.549, 0.402, 0.247], [6.788, 3.954, 11.168], [9.18, 0.477, 6.923], [9.613, 6.047, 5.986], [3.59, 9.573, 7.281], [10.067, 4.044, 10.522], [0.734, 4.23, 0.949], [5.75, 11.05, 2.91], [5.085, 5.743, 3.832], [1.428, 3.679, 3.343], [3.072, 4.85, 5.07], [2.659, 2.54, 1.257], [1.292, 1.298, 10.595], [5.811, 3.855, 2.079], [4.012, 7.178, 5.922], [4.732, 5.174, 10.262], [9.79, 10.102, 8.993], [8.288, 9.231, 10.854], [10.49, 3.897, 7.314], [1.349, 9.118, 2.004], [4.692, 9.432, 4.837], [0.087, 5.961, 9.237], [1.276, 0.388, 1.772], [5.29, 6.327, 1.324], [7.395, 0.848, 5.018], [10.708, 7.453, 1.618], [5.402, 5.003, 6.346], [7.897, 4.107, 6.52], [1.223, 7.856, 11.04], [0.884, 10.419, 4.211], [5.974, 8.635, 6.983], [1.412, 2.857, 8.501], [6.44, 7.366, 10.635], [3.202, 10.694, 3.127], [0.429, 7.302, 6.956], [7.857, 9.713, 6.084]], "Si": [[10.991, 6.822, 5.585], [1.339, 1.332, 8.985], [4.398, 5.715, 5.305], [10.449, 3.843, 0.807], [10.333, 10.971, 7.744], [7.319, 8.246, 0.395], [9.496, 10.258, 10.584], [8.523, 11.127, 5.58], [4.865, 0.757, 10.658], [9.933, 5.474, 9.741], [2.517, 8.076, 10.119], [5.995, 0.986, 5.865], [3.453, 10.496, 8.616], [0.811, 3.709, 7.293], [2.169, 1.138, 0.648], [8.766, 1.34, 1.027], [9.213, 4.876, 7.04], [6.36, 3.88, 6.985], [1.654, 10.483, 2.799], [4.56, 10.78, 3.948], [5.628, 3.818, 10.044], [2.028, 3.877, 1.869], [9.461, 6.546, 1.134], [10.94, 9.798, 5.035], [5.074, 6.577, 11.04], [0.33, 8.567, 0.882], [6.635, 10.83, 1.6], [1.56, 4.413, 4.762], [4.855, 5.167, 2.338], [4.508, 8.679, 6.269], [1.133, 6.432, 8.115]]}}, "run_times": ["melt and quench on the learned potential PET-MAD-S 1.6 (with VASP's single points, to correct its pressure), 6 runs (98 to 103 atoms): 5,061 to 5,842 s each on 4 vCPUs (AMD EPYC).", "r²SCAN+rVV10 relaxation in VASP, 6 runs (98 to 103 atoms): 313 to 524 s each on 16 vCPUs (AMD EPYC).", "r²SCAN response to a field in VASP, 4 runs (98 to 103 atoms): 1,167 to 2,490 s each on 16 vCPUs (AMD EPYC).", "r²SCAN response to a field in VASP (again, by damped steps, as the Born charges had missed their sum rule), 3 runs (98 to 103 atoms): 1,709 to 2,209 s each on 16 vCPUs (AMD EPYC).", "r²SCAN+rVV10 force constants in VASP, 4 runs (98 to 103 atoms): 345 to 675 s each on 16 vCPUs (AMD EPYC, Intel Xeon).", "r²SCAN+rVV10 elastic constants in VASP, 6 runs (98 to 103 atoms): 654 to 1,177 s each on 16 vCPUs (AMD EPYC).", "HSE06 levels in VASP, 4 runs (98 to 103 atoms): 109 to 163 s each on 16 vCPUs (AMD EPYC, Intel Xeon).", "r²SCAN optical spectrum in VASP, 4 runs (98 to 103 atoms): 344 to 660 s each on 16 vCPUs (AMD EPYC, Intel Xeon)."]}